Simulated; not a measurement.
{"formula": "BaIn2Ge2", "space_group": "P-3m1", "property": "relaxed structure and formation energy", "method": {"name": "r²SCAN", "program": "dft", "known_error": "On alloys and other crystals with few anions or none in our tests, it missed measured formation enthalpies by 0.05 eV per atom and volumes by 1.5% on average. Its competing phases and elements may have used one too. Put on one zero, their energies agreed within 0.13 meV per atom in nine of ten, but about one magnetic run in fifty ended in another state."}, "notes": ["A learned potential took the relaxation's first steps, and DFT finished it. No distortion of lower symmetry was looked for, except any that an order of spins or orbitals brings, so the crystal may be unstable against one.", "The hull is built from a list of measured and predicted phases of these elements, in the same method. Most of those were relaxed by a learned potential and then loosely by DFT, which in a few left the potential's cell as it was.", "The states at the Fermi level are averaged over about 0.1 eV.", "The formation energy is relative to bcc Ba, tetragonal In and diamond Ge."], "structure": {"cell": {"a": 4.559, "c": 7.921}, "sites": [["Ba", "1a", 0, 0, 0], ["In", "2d", "1/3", "2/3", 0.3674], ["Ge", "2d", "1/3", "2/3", 0.7346]], "relaxed_in": "r²SCAN", "before_relaxation": {"source": "a calculated one from the Alexandria database", "space_group": "P-3m1", "cell": {"a": 4.614, "c": 7.93}, "sites": [["Ba", "1a", 0, 0, 0], ["In", "2d", "1/3", "2/3", 0.3666], ["Ge", "2d", "1/3", "2/3", 0.7372]]}}, "values": {"formation_energy_eV_per_atom": -0.446, "energy_above_hull_meV_per_atom": 0, "cohesive_energy_eV_per_atom": 3.36, "band_gap_eV": 0.0, "states_at_fermi_level_per_eV_per_atom": 0.07, "unenhanced_sommerfeld_coefficient_mJ_per_K2_per_mol_of_atoms": 0.17, "density_g_per_cm3": 5.97, "volume_Å3_per_atom": 28.51, "magnetic_order": "none", "dimensions_of_bonding": 3, "is_polar": false, "nearest_neighbours_Å": {"In–Ge": 2.75, "Ba–Ge": 3.37}, "neighbours": {"Ba": "6 Ge at 3.37 Å and 6 In at 3.92 Å", "In": "4 Ge (3 at 2.75 and 1 at 2.91 Å), 3 In at 3.37 Å and 3 Ba at 3.92 Å", "Ge": "4 In (3 at 2.75 and 1 at 2.91 Å) and 3 Ba at 3.37 Å"}, "lowest_mixture_of_other_formulas": [{"formula": "BaIn4", "space_group": "I4/mmm", "share_of_atoms": 0.5, "formation_energy_eV_per_atom": -0.513, "structure_is_from": "the Materials Project"}, {"formula": "BaGe2", "space_group": "Pnma", "share_of_atoms": 0.3, "formation_energy_eV_per_atom": -0.631, "structure_is_from": "the Materials Project"}, {"formula": "Ge", "share_of_atoms": 0.2}], "energy_above_that_mixture_meV_per_atom": 0}, "notes_on_the_results": {"notes": ["Another structure of this formula, one built by analogy with a form of BaAl₂Ge₂, in space group Pnma, lies 8 meV per atom above the crystal.", "The relaxed crystal is itself among the listed phases, one from Alexandria.", "No moments survive from a start with parallel spins.", "Its electrons could fill whole bands, but these overlap the next by at least 0.72 eV."]}, "run_times": {"relaxation_and_ground_state": ["The learned potential PET-MAD, first guess at the structure, which DFT may not use (5 atoms): 18 s on 4 vCPUs (AMD EPYC).", "r²SCAN single point, 4 runs (5 atoms): from 7 s (288 k-points, light settings) to 16 s (847 k-points) on 4 vCPUs (AMD EPYC), summing to 43 s.", "r²SCAN relaxation (5 atoms, 320 k-points, 5 steps): 12 s on 4 vCPUs (AMD EPYC).", "r²SCAN single point with band energies (5 atoms, 375 k-points, bands at 202 k-points): 23 s on 4 vCPUs (AMD EPYC).", "Together these used 6.4 vCPU-minutes."]}}